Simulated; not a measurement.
{"material": "amorphous Ge₁₀Te₈₃S₇", "nominal_atomic_percent": {"Ge": 10.0, "S": 7.0, "Te": 83.0}, "how_its_cells_were_made": "A learned potential (a NEP) cooled 6 melts of about 100 atoms (starting temperature 1200 K) at 0.7 K/ps, under 0.3 GPa, and another, PET-MAD, annealed them. VASP, in r²SCAN+rVV10 without spin, then relaxed each glass's atoms and volume at 0 K. The melts were cooled under a load, which was chosen to bring six trial glasses near their measured densities. So fast a quench leaves more disorder than a real glass has, and the composition may really crystallise or unmix.", "cell": "Number 4 of 6. One cell's values scatter about the glass's.", "atoms_in_the_cell": {"Ge": 10, "S": 7, "Te": 83}, "structure": {"method": "A learned potential's quench, last relaxed in r²SCAN+rVV10 by our DFT code.", "cubic_cell_side_angstrom": 15.185, "positions_angstrom": {"Ge": [[2.02, 8.86, 6.45], [8.14, 6.77, 7.38], [4.41, 14.93, 11.92], [8.21, 6.7, 11.64], [10.92, 0.72, 2.68], [5.59, 5.97, 9.35], [6.25, 14.71, 10.33], [7.1, 12.98, 7.44], [7.78, 1.97, 3.61], [5.03, 2.74, 10.75]], "S": [[4.21, 4.2, 9.26], [3.29, 1.34, 10.82], [8.73, 0.36, 2.37], [5.34, 14.04, 8.4], [6.91, 1.69, 10.11], [7.51, 5.13, 10.12], [5.8, 6.82, 7.31]], "Te": [[1.23, 6.92, 0.53], [6.65, 10.4, 7.67], [15.16, 4.17, 2.97], [8.53, 7.87, 4.9], [11.15, 5.69, 7.84], [1.91, 10.49, 3.2], [3.84, 0.81, 1.86], [14.54, 6.38, 12.05], [1.26, 9.64, 10.15], [11.02, 11.58, 8.0], [7.92, 3.92, 6.81], [2.81, 1.25, 4.4], [11.92, 11.41, 11.73], [9.39, 3.92, 4.33], [14.46, 9.27, 6.65], [1.71, 7.43, 13.06], [14.62, 1.52, 11.72], [4.75, 7.94, 10.85], [11.3, 10.74, 1.98], [9.47, 9.19, 13.81], [0.42, 10.77, 13.21], [9.24, 15.13, 7.41], [8.36, 5.49, 0.1], [1.99, 7.36, 8.67], [14.35, 4.08, 13.86], [12.75, 3.95, 4.53], [13.84, 5.6, 7.16], [6.16, 7.2, 13.15], [2.21, 4.95, 6.35], [12.14, 2.28, 10.69], [4.14, 6.72, 2.98], [12.17, 6.62, 0.87], [9.24, 8.71, 10.23], [14.52, 11.08, 4.36], [6.62, 10.8, 10.6], [6.73, 5.82, 3.13], [9.63, 7.92, 1.13], [2.62, 11.16, 7.74], [13.38, 8.16, 2.81], [5.2, 3.59, 13.21], [10.11, 2.72, 8.08], [3.99, 8.49, 0.79], [0.86, 6.41, 4.37], [9.92, 5.25, 13.0], [11.66, 14.19, 8.7], [13.91, 12.97, 13.13], [14.43, 0.05, 4.33], [14.06, 12.37, 1.56], [6.68, 0.93, 5.77], [0.89, 15.13, 14.58], [11.42, 3.24, 2.08], [4.54, 11.37, 13.46], [11.05, 8.74, 5.86], [2.72, 4.19, 1.0], [11.67, 15.02, 5.0], [1.23, 0.3, 8.06], [6.61, 9.62, 0.84], [12.17, 9.02, 13.14], [9.79, 1.04, 14.29], [9.83, 12.56, 0.53], [13.79, 10.46, 9.16], [10.61, 0.21, 11.82], [15.06, 14.26, 10.35], [3.63, 11.92, 5.1], [6.98, 13.49, 4.85], [14.25, 1.66, 0.71], [2.65, 13.04, 12.26], [5.84, 2.97, 2.12], [6.36, 13.06, 14.57], [5.9, 11.96, 2.15], [11.57, 7.14, 10.25], [8.14, 13.07, 11.08], [2.03, 3.62, 13.59], [14.71, 3.82, 9.14], [14.99, 9.59, 0.8], [11.15, 11.41, 5.04], [4.12, 3.73, 4.71], [11.79, 14.69, 0.45], [14.48, 1.95, 6.95], [0.37, 13.39, 6.15], [5.57, 0.83, 14.05], [5.91, 10.22, 4.78], [1.61, 13.28, 1.36]]}}, "density": {"method": "The volume that VASP's r²SCAN+rVV10 gave after the learned potential's quench.", "known_error": "It was about 4% under the measured density in 32 chalcogenide glasses and films.", "g_per_cm3": 5.47}, "thermal_conductivity": {"method": "Calculated by the harmonic theory of Allen and Feldman, in r²SCAN+rVV10 without spin, by our plane-wave PAW DFT code. That relaxed the cell's atoms again at its volume, to 0.003 eV/Å, and found its force constants by perturbation theory, at 300 eV and Γ. They were interpolated to 4×4×4 wavevectors. The long-ranged forces of the Born charges are left out in this cell, where the filled and empty levels at that k-point, which may be a defect's, lie within 0.5 eV, and the levels there are smeared by 0.05 eV. A mode's diffusivity sums its couplings to the others by the heat flux, and we gave that sum's delta function a Gaussian's standard deviation of 0.27 meV, which is four spacings of the lower half of the modes. The modes have Bose–Einstein statistics, and the structure is frozen at every temperature. Anharmonicity, the long free paths of sound waves, any electrons' heat and a film's interfaces are left out.", "known_error": "It usually reads low, and it failed its check on changes. For about 35 chalcogenide glasses and films at room temperature, it gave a median of about 0.75 of the measured value, and 0.6 to 1.15 for eight in ten. Most bulk selenides read about 0.7, as did Ge₂Sb₂Te₅, the best-measured film, while one laboratory's films and two Te-rich glasses mostly read high. It followed the changes among bulk Ge–Ga–Se glasses, but among like tellurides it did worse than assuming none. Other temperatures are unchecked, and many such glasses soften or crystallise below 600 K.", "cautions": ["Some of these results are doubtful; see the notes after them."], "at_300_k_w_per_m_k": 0.138, "along_x_y_and_z_at_300_k_w_per_m_k": [0.124, 0.148, 0.142], "by_temperature_w_per_m_k": {"100 K": 0.131, "150 K": 0.135, "200 K": 0.137, "250 K": 0.138, "300 K": 0.138, "400 K": 0.139, "500 K": 0.139, "600 K": 0.139}, "notes_on_the_results": {"cautions": ["In this cell, some interpolated modes away from Γ are imaginary, and are left out."]}}, "run_times": ["r²SCAN+rVV10 relaxation, perturbation theory and Allen–Feldman sums in our DFT code (100 atoms): 2,849 s on 16 vCPUs (AMD EPYC)."]}